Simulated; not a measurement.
{"formula": "Hf2Fe3Ge", "space_group": "P6_3/mmc", "property": "relaxed structure and formation energy", "method": {"name": "r²SCAN", "program": "dft", "known_error": "On magnetic metals in our tests, it missed measured formation enthalpies by 0.08 eV per atom and volumes by 2% on average. Its competing phases and elements may have used any of our builds. Put on one zero, their energies agreed within 0.13 meV per atom in nine of ten, but about one magnetic run in fifty ended in another state."}, "notes": ["A learned potential took the relaxation's first steps, and DFT finished it. No distortion of lower symmetry was looked for, except any that an order of spins or orbitals brings, so the crystal may be unstable against one.", "The values with spin–orbit coupling rest on a further run, with no atom moved and the spins started along c. All the others leave it out.", "The hull is built from a list of measured and predicted phases of these elements, in the same method. Most of those were relaxed by a learned potential and then loosely by DFT, which in a few left the potential's cell as it was.", "In our tests the cohesive energies of 22 transition metals missed by 0.4 eV per atom on average, and a compound carries its elements' errors in proportion.", "The states at the Fermi level are averaged over about 0.1 eV.", "The formation energy is relative to hcp Hf, ferromagnetic bcc Fe and diamond Ge.", "Our list of phases has no other structure of this formula, so none was compared.", "r²SCAN puts the magnetic metals Cr, Fe and Co too low in energy beside many of their compounds, so one that has been made can seem unstable, most of all where that element is among its competing phases. In our tests, the formation energies of CoSb, Co₂P, Zr₂Co, HfCo₂, FeGe, FeSi and Cr₃Si lay about 0.1 to 0.2 eV per atom above measured ones, but those of Pt's alloys with Cr or Fe (CrPt₃, FePt, FePt₃ and Fe₃Pt) lay about as far below.", "r²SCAN can give a metal moments that are too large, or that the real one lacks, and can choose the wrong order."], "values": {"formation_energy_eV_per_atom": -0.396, "energy_above_hull_meV_per_atom": 11, "cohesive_energy_eV_per_atom": 5.5, "band_gap_eV": 0.0, "states_at_fermi_level_per_eV_per_atom": 0.36, "unenhanced_sommerfeld_coefficient_mJ_per_K2_per_mol_of_atoms": 0.85, "density_g_per_cm3": 11.32, "volume_Å3_per_atom": 14.6, "magnetic_order": "ferromagnetic", "kind_of_order_is_decided_in_this_method": true, "net_moment_μB_per_formula_unit": 4.57, "formation_energy_with_spin_orbit_eV_per_atom": -0.399, "band_gap_with_spin_orbit_eV": 0.0, "states_at_fermi_level_with_spin_orbit_per_eV_per_atom": 0.37, "dimensions_of_bonding": 3, "is_polar": false, "nearest_neighbours_Å": {"Fe–Fe": 2.41, "Fe–Ge": 2.53, "Hf–Fe": 2.91}, "neighbours": {"Hf": "9 Fe (6 at 2.91 and 3 at 2.93 Å), 3 Ge at 2.92 Å and 4 Hf (1 at 3.02 and 3 at 3.06 Å)", "Fe": "4 Fe (2 at 2.41 and 2 at 2.56 Å), 2 Ge at 2.53 Å and 6 Hf (4 at 2.91 and 2 at 2.93 Å) [icosahedron]", "Ge": "6 Fe at 2.53 Å and 6 Hf at 2.92 Å [icosahedron]"}, "lowest_mixture_of_other_formulas": [{"formula": "HfFe2", "space_group": "Fd-3m", "share_of_atoms": 0.5, "formation_energy_eV_per_atom": -0.256, "structure_is_from": "the Materials Project"}, {"formula": "HfFeGe", "space_group": "Pnma", "share_of_atoms": 0.5, "formation_energy_eV_per_atom": -0.557, "structure_is_from": "our own calculations"}], "energy_above_that_mixture_meV_per_atom": 11}, "structure": {"cell": {"a": 4.972, "c": 8.184}, "sites": [["Hf", "4f", "1/3", "2/3", 0.0652], ["Fe", "6h", 0.8282, 0.6564, 0.25], ["Ge", "2a", 0, 0, 0]], "relaxed_in": "r²SCAN", "before_relaxation": {"source": "a calculated one from the Open Quantum Materials Database", "space_group": "P6_3/mmc", "cell": {"a": 4.982, "c": 8.088}, "sites": [["Hf", "4f", "1/3", "2/3", 0.0659], ["Fe", "6h", 0.8268, 0.6536, 0.25], ["Ge", "2a", 0, 0, 0]]}}, "notes_on_the_results": {"notes": ["The relaxed crystal is itself among the listed phases, one built by analogy with a form of Zr₂Fe₃Ge."]}, "run_times": {"relaxation_and_ground_state": ["The learned potential PET-OMat, first guess at the structure, which DFT may not use (12 atoms): 9 s on 4 vCPUs (Intel Xeon).", "r²SCAN single point, 3 runs (12 atoms, spin-polarised): from 20 s (75 k-points) to 45 s (320 k-points, light settings) on 4 vCPUs (AMD EPYC), summing to 1.8 min.", "r²SCAN relaxation, 4 runs (spin-polarised): from 15 s (12 atoms, 320 k-points, 6 steps) to 58 s (12 atoms, 320 k-points, 8 steps) on 16 vCPUs (AMD EPYC), summing to 2.5 min.", "r²SCAN single point, 5 runs (12 atoms, light settings): from 9 s (320 k-points) to 24 s (320 k-points, spin-polarised) on 4 vCPUs (AMD EPYC), summing to 91 s.", "r²SCAN single point, 13 runs (spin-polarised): from 13 s (12 atoms, 600 k-points) to 43 s (12 atoms, 320 k-points, light settings) on 16 vCPUs, summing to 4.7 min.", "r²SCAN single point with band energies (12 atoms, 600 k-points, bands at 125 k-points, spin-polarised): 26 s on 16 vCPUs (AMD EPYC).", "r²SCAN single point with density of states (12 atoms, 144 k-points, 1,152-point k-mesh for the density of states, spin-polarised): 16 s on 16 vCPUs (AMD EPYC).", "r²SCAN+SOC single point with density of states (12 atoms, 144 k-points, 1,152-point k-mesh for the density of states): 45 s on 16 vCPUs (AMD EPYC).", "Together these used 2.5 vCPU-hours."]}}